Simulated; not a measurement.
{"formula": "PdSe", "space_group": "P6_3/mmc", "property": "optical response and colour of a metal", "method": {"name": "r²SCAN", "program": "dft", "known_error": "In our tests on 21 metals, its reflectance near 633 nm missed the measured one by 4 percentage points in the median, but by 19 to 28 in copper, TiN and AuAl₂, and in an earlier test by 38 in VN."}, "notes": ["The spectrum is that of independent particles, without local fields or spin–orbit coupling. The free electrons' damping isn't calculated, but taken as 0.1 eV. The transitions between bands are smeared by 0.1 eV, and their lifetimes, which would smooth peaks and dips, are left out.", "A reflectance is a flat surface's at normal incidence, and the colour is that of its mirror reflection in daylight. They and ε are means over polarisations. The film is free-standing and has that mean ε, and the sunlight is AM1.5G. The sphere is far smaller than the wavelength, and a value for a range is a mean over photon energy.", "The lowest plasmon is taken as the first energy at which ε₁ rises through zero with an ε₂ under 2, or under 5 if that zero is sharp. The strongest peak of energy loss can lie far higher. Over 8 eV ε₁ often grazes zero, so the plasmon can be many eV wide, and another zero could have counted. Its energy hasn't been tested against measurement."], "caution": "The crystal's structure or ground state is in some doubt; see the notes after the results.", "values": {"unscreened_plasma_energy_of_free_electrons_eV": 4.93, "least_unscreened_plasma_energy_over_polarisations_eV": 4.27, "polarisation_of_plasmon_and_onset": "along c", "lowest_plasmon_eV": 10.79, "interband_onset_eV": null, "reflectance_percent": {"450 nm": 57, "550 nm": 78, "633 nm": 77, "650 nm": 76}, "permittivity_at_633_nm": {"ε1": -15, "ε2": 12}, "interband_ε2": {"0.5 eV": 164, "0.75 eV": 58, "1 eV": 35, "1.25 eV": 20, "1.5 eV": 16, "2 eV": 11, "3 eV": 4.8, "5 eV": 4.7}, "plasmonic_quality_−ε1/ε2_at_633_nm": 1.3, "colour_CIELAB": {"L*": 90, "a*": -5, "b*": 16, "C*": 17}, "sunlight_absorbed_by_an_opaque_piece_percent": 25, "daylight_through_a_10_nm_film_percent": 40, "width_of_hyperbolic_range_eV": 0.0, "absorption_of_a_small_sphere_in_water_um2_per_um3": {"400 to 700 nm": 34, "700 to 1350 nm": 3.2}, "mean_interband_ε2_from_800_to_2500_nm": 47}, "structure": {"cell": {"a": 3.833, "c": 5.781}, "sites": [["Pd", "2a", 0, 0, 0], ["Se", "2c", "1/3", "2/3", 0.25]], "relaxed_in": "r²SCAN", "starting_structure": "a calculated one from the Alexandria database"}, "ground_state": {"method": "r²SCAN", "program": "dft", "energy_above_hull_meV_per_atom": 90, "magnetic_order": "none"}, "notes_on_the_results": {"notes": ["The free electrons' plasma energy is 4.93 eV (4.3 across c and 6.0 along c). The plasmon is given for light polarised along c, where the crystal conducts best. That polarisation's ε₁ first rises through zero at 3.51 eV, but with an ε₂ of 4.7 that is too damped to count as a plasmon. With such a loss a zero counts only if its width is under a fifth of its energy, and this one's width is more than that energy. The lowest zero that is sharp, or has little loss, is the plasmon at 10.79 eV. By axis, the lowest plasmons are: 4.01 eV across c and none under 8 eV (a zero at 3.51 eV is too damped) along c.", "Up to 8 eV, the mean ε₂ of the transitions between bands has local peaks of 5.9 at 3.5 eV, 5.8 at 4.4 eV and 5.8 at 5.5 eV. For light polarised along c, the ε₂ of the transitions between bands is already over 1 at 0.3 eV, the lowest energy that is looked at, so no onset is given. A clear window, in which it stays under 1 just above the plasmon, is looked for only where the plasmon lies under 5 eV.", "At 633 nm, by axis, ε is −14 + 15i across c and −18 + 6.0i along c. Depending on the polarisation, it reflects 72% across c and 87% along c, a contrast of 15 points.", "Between 0.5 and 5 eV, a small sphere of it in water absorbs with its most prominent peak at 2.83 eV, where its cross-section for each volume is 67 μm² per μm³ and ε is −3.2 + 3.4i for the polarisation that absorbs most. The sphere's plasmon needs ε₁ near −3.5 and a small ε₂.", "From 5.57 eV to 6.33 eV, ε₁ is negative for one polarisation and positive for another, and that is the widest of several such stretches. But to count as hyperbolic it has to be larger in size than ε₂ in both, and no such range is 0.05 eV wide. Within that stretch it comes nearest at 5.72 eV, where ε is 1.3 + 5.5i across c and −1.4 + 5.3i along c.", "The remaining notes are on the crystal's structure and ground state.", "The crystal lies 90 meV per atom above another structure of this formula, a measured one (COD 8101145) in space group P4_2/mbc."]}, "run_times": {"this_property": ["r²SCAN single point with independent-particle optics (4 atoms, 968 k-points, 69 bands, k·p interpolation between the k-points): 38 s on 4 vCPUs (AMD EPYC)."]}}